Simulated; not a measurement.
{"formula": "SrAg2Te2", "space_group": "P-3m1", "property": "spin–orbit splittings at the band edges", "method": {"name": "r²SCAN with spin–orbit coupling", "program": "dft", "known_error": "In our tests on 11 semiconductors with no atom heavier than tellurium, r²SCAN's split-off energies were typically 5% under the measured ones (in Carrier and Wei, arXiv:cond-mat/0403409), while its gaps are usually too narrow, and its spin splittings have had only one test against measurement (Sakano et al., arXiv:1205.3005)."}, "notes": ["The bands, and so the gap, were made self-consistent with spin–orbit coupling, with no atom moved.", "The crystal has an inversion, which with time reversal keeps every level twofold, so no band's spins are split.", "The remaining notes are on the crystal's structure and ground state.", "r²SCAN+rVV10 puts Cu's and Ag's filled d levels too high, so such a compound's gap is typically 0.6 to 1.1 eV too narrow, and can close.", "With spin–orbit coupling a gap in r²SCAN+rVV10 is usually too narrow, so it needn't be nearer the real one than the gap without."], "caution": "The crystal's structure or ground state is in some doubt; see the notes after the results.", "values": {"r²SCAN_gap_without_the_coupling_eV": 1.43, "r²SCAN_gap_with_the_coupling_eV": 1.21, "valence_top_at": "Γ", "conduction_bottom_at": "Γ", "valence_split_off_energy_eV": 0.64, "valence_spin_splitting_meV": 0, "valence_spin_splitting_coefficient_α_eV_Å": 0, "conduction_spin_splitting_meV": 0, "conduction_spin_splitting_coefficient_α_eV_Å": 0}, "structure": {"cell": {"a": 4.661, "c": 7.665}, "sites": [["Ag", "2d", "1/3", "2/3", 0.3789], ["Sr", "1a", 0, 0, 0], ["Te", "2d", "1/3", "2/3", 0.7525]], "relaxed_in": "r²SCAN+rVV10", "starting_structure": "a calculated one from the Open Quantum Materials Database"}, "ground_state": {"method": "r²SCAN+rVV10", "program": "dft", "energy_above_hull_meV_per_atom": 21, "magnetic_order": "none"}, "notes_on_the_results": {"notes": ["Without the coupling, the valence edge at Γ has three levels within 136 meV. With it, the second pair of levels there lies 108 meV lower than the first, and the third 700 meV lower. That fits one threefold level which the crystal field has split, with a split-off energy of 636 meV, though the levels' orbitals weren't examined.", "Without the coupling, the conduction edge isn't a threefold level that lies clear of the other bands, so it gets no split-off energy.", "The remaining notes are on the crystal's structure and ground state.", "Learned potentials relaxed some other structures of this formula and put them higher, and DFT didn't calculate them, so one may still be lower."]}, "run_times": {"this_property": ["r²SCAN single point, 2 runs (5 atoms): 6 s (75 k-points) and 8 s (320 k-points) on 4 vCPUs (AMD EPYC).", "r²SCAN single point with band energies, 2 runs (5 atoms, 75 k-points): 7 s (bands at 7 k-points) and 11 s (bands at 68 k-points) on 4 vCPUs (AMD EPYC).", "r²SCAN+SOC single point with band energies (5 atoms, 75 k-points, with a search for the band edges over many further k-points): 6 s on 16 vCPUs (AMD EPYC).", "Together these used 3.7 vCPU-minutes."]}}